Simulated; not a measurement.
{"formula": "Ni(SCN)2", "space_group": "C2/m", "property": "altermagnetism and spin splitting", "method": {"name": "r²SCAN+rVV10", "program": "dft", "known_error": "Its classing of a given order agreed with a second analysis for all 137 antiferromagnets in our tests, so it is as sure as the calculated order and structure."}, "notes": ["The remaining notes are on the crystal's structure and ground state.", "Without a U, the gap in r²SCAN+rVV10 of a compound with moments on an open d shell can be several times too narrow.", "r²SCAN+rVV10 can choose the wrong magnetic order, or give one to a crystal that really has none."], "structure": {"cell": {"a": 10.399, "b": 3.607, "c": 6.087, "beta": 106.73}, "sites": [["Ni", "2a", 0, 0, 0], ["C", "4i", 0.2347, 0, 0.7869], ["N", "4i", 0.1327, 0, 0.8304], ["S", "4i", 0.3812, 0, 0.7349]], "relaxed_in": "r²SCAN+rVV10", "starting_structure": "a measured one from the Crystallography Open Database"}, "values": {"is_altermagnet": false, "largest_spin_moment_within_a_sphere_μB": 1.46}, "measured": ["Measured: ordered moment 1.75 μB (for Ni, 1.5 K, neutron powder diffraction).", "Measured: ordered moment 1.75 μB (for Ni, at 1.5 K, by neutron diffraction, on a powder)."], "ground_state": {"method": "r²SCAN+rVV10", "program": "dft", "energy_above_hull_meV_per_atom": 313, "magnetic_order": "antiferromagnetic"}, "notes_on_the_results": {"notes": ["In the calculated order, spins are parallel out to 5.50 Å, and opposed in all of the Ni–Ni pairs at 6.09 Å and in all at 7.01 Å. The real crystal's pattern can be another.", "It isn't an altermagnet, since a translation takes one spin's atoms to the other's, which makes the two spins' bands the same at every k-point. None of the orders that were searched is one."]}}